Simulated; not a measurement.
{"material": "AlN with Gd on 16.7% of the cation sites, as a (0001) film at -2% biaxial strain", "series": ["AlN with 8 X on cation sites, in a cell of 48 formula units, as a film at -2% strain: the element X changes", "AlN with n Gd on cation sites, in a cell of 48 formula units, as a film at -2% strain: the number n changes", "AlN with 8 Gd on cation sites, in a cell of 48 formula units, as a film: the strain changes"], "method": "Plane-wave PAW DFT in our DFT code, with static nuclei, in a neutral periodic cell of 48 formula units, Al40Gd8N48. Structures were searched with the learned potential PET-MAD, which also proposed the steps, and relaxed on r²SCAN+rVV10's forces at the k-point (¼, ¼, ¼). Values in r²SCAN, PBEsol and LDA are each relaxed again in that functional, on its own lattice, and HSE06's are single points on the r²SCAN+rVV10 structures. Energies, gaps and charges are taken on four k-points that include Γ, after a search for lower electronic states, which also tries spin in the main method, and in the others if the gap is narrow. A gap is between the last filled and the first empty level there, a defect's included. The smooth cutoff is centred at 570 eV, or 510 eV in HSE06. The film is a bulk cell with no surfaces, whose plane is held at this strain from the same composition's stress-free wurtzite phase (positive is tensile). Its height is free. The cations are in one fixed quasi-random arrangement. The 4f shell of Gd is held in the core. Coordinations are Hoppe's effective ones, with their weighted bond lengths. The dopants' and vacancies' sites aren't searched again in the reversed state, so it can differ in energy. Uniform reversal is a climbing elastic band on which the columns of atoms along c are held in step. The atoms are otherwise free. A barrier is its top over the starting state. That top wasn't tested for a second unstable direction, so a lower way may lie beside it. The polarisation is half the charge that a reversal moves along c, by Berry phases. Those phases, and the images' and the reversed state's energies, are at (¼, ¼, ¼). The steepest slope is the field along c at which the band's own path would run downhill throughout. Nothing is relaxed in a field, so it only estimates the intrinsic coercive field. Real films switch by nuclei and moving walls, at lower fields. The free path holds no atoms, and its barrier depends on the cell's size. It was searched with PET-MAD, on which its way between the saddles rests. The other methods have only the saddle that is highest in the main one.", "known_errors": ["The checks against measurements give mean differences, for r²SCAN+rVV10 unless another method is named. Our marks were set beforehand. A value's is in brackets, and changes between compositions or stresses have to be within 50% of their size, with 80% going the right way.", "The polarisation, against the remanent one of AlScN, AlBN, AlYN, AlGdN, GaScN and ZnMgO films: 7% off on 15 values (mark 10%); the changes are 37% off; 6 of 6 go the right way. This met our marks.", "The steepest slope of a uniform reversal's energy against its polarisation, in stress-free cells, against alloy films' coercive fields: 4.0 times as large on 9 values (mark 50%). This missed our marks. In clamped AlScN it's 6 times. Films switch by nuclei and moving walls.", "That slope's relative changes, against those of coercive fields: the changes are 39% off; 12 of 14 go the right way. This met our marks.", "Barriers have no measured values. Other dopants weren't checked, nor the effects of vacancies.", "VASP's r²SCAN+rVV10 differs by 1% on 6 barriers (of 228 meV per formula unit on average).", "In undoped crystals, on 24 barriers (of 409 meV per formula unit on average), the differences from the RPA are 3% for r²SCAN+rVV10, 4% for r²SCAN, 8% for PBEsol, 4% for LDA and 2% for HSE06.", "The free path is searched twice, the second time harder, and the lower sound one is kept. ", "Our DFT code warns that the Berry phases' mesh is coarse, but 2×2×4 k-points changed 7 polarisations by 0.2% at most.", "Another quasi-random arrangement of the dopants changed 12 uniform barriers by 4% on average, and 19 meV per formula unit at most."], "starting_state": {"r²SCAN+rVV10": {"a_A": 3.163, "c_A": 5.183, "c_over_a": 1.639, "mean_u": 0.3784, "least_and_most_buckling_of_a_column_A": [0.24, 0.77], "volume_per_cation_site_A3": 22.45, "by_element": {"Al": {"coordination": 4.0, "bond_A": 1.892, "bader_charge_e": 2.49}, "Gd": {"coordination": 4.0, "bond_A": 2.218, "bader_charge_e": 1.86}, "N": {"coordination": 3.6, "bond_A": 1.906, "bader_charge_e": -2.39}}, "mean_stress_in_the_plane_GPa": -7.7}, "gap_eV": {"r²SCAN+rVV10": 3.78, "HSE06": 4.51}}, "uniform_reversal": {"by the layered hexagonal structure": {"motion": "Each buckled layer flattens, and buckles the other way.", "barrier_meV_per_formula_unit": {"r²SCAN+rVV10": 552.9, "r²SCAN": 538.0, "PBEsol": 518.0, "LDA": 536.7, "HSE06": 545.0}, "polarisation_uC_per_cm2": {"r²SCAN+rVV10": 131.5, "r²SCAN": 131.0, "PBEsol": 130.7, "LDA": 132.9}, "steepest_slope_as_a_field_there_and_back_MV_per_cm": {"r²SCAN+rVV10": [47.2, 46.2], "PBEsol": [43.0, 42.3], "LDA": [45.0, 44.1]}, "reversed_state's_energy_meV_per_formula_unit": {"r²SCAN+rVV10": 9.2, "r²SCAN": 8.9, "PBEsol": 8.1, "LDA": 8.6}, "no_field": "In r²SCAN the band takes another way, or is too irregular for one.", "r²SCAN+rVV10": {"anions'_mean_travel_against_the_cations_A": 1.261, "effective_charge_of_an_anion_over_that_travel_e": -2.92, "images": {"charge_switched_uC_per_cm2": [0.0, 2.2, 10.6, 31.1, 59.7, 96.1, 132.6, 170.1, 205.8, 233.3, 252.8, 261.0, 262.9], "energy_meV_per_formula_unit": [0.0, 11.4, 60.4, 187.4, 363.1, 508.4, 552.9, 503.4, 355.0, 187.8, 69.4, 20.9, 9.2], "largest_force_left_eV_per_A": 0.06}}, "top": {"r²SCAN+rVV10": {"a_A": 3.163, "c_A": 5.086, "c_over_a": 1.608, "mean_u": 0.501, "least_and_most_buckling_of_a_column_A": [-0.03, 0.01], "volume_per_cation_site_A3": 22.03, "by_element": {"Al": {"coordination": 3.3, "bond_A": 1.812, "bader_charge_e": 2.5}, "Gd": {"coordination": 3.9, "bond_A": 2.201, "bader_charge_e": 1.88}, "N": {"coordination": 3.0, "bond_A": 1.819, "bader_charge_e": -2.39}}, "mean_stress_in_the_plane_GPa": -26.8}, "gap_eV": {"r²SCAN+rVV10": 2.93, "HSE06": 3.58}}}}, "lowest_free_path_found": {"search": "PET-MAD relaxed 10 paths, towards 1 reversed state. The one that was kept, by its r²SCAN+rVV10 top, began as the route by the layered hexagonal structure, taken by single columns. It has 20 high summits in PET-MAD, of which r²SCAN+rVV10 refined 1.", "barrier_meV_per_formula_unit": {"r²SCAN+rVV10": 73.0, "r²SCAN": 68.9, "PBEsol": 71.5, "LDA": 74.6, "HSE06": 67.9}, "r²SCAN+rVV10": {"barrier_eV_per_cell": 3.5, "barrier_over_the_lowest_uniform_one": 0.13, "columns_at_the_top": {"under a fifth of the way": 14, "on their way": 1, "over four fifths of the way": 9}}, "top": {"r²SCAN+rVV10": {"a_A": 3.163, "c_A": 5.279, "c_over_a": 1.669, "mean_u": 0.4711, "least_and_most_buckling_of_a_column_A": [-0.79, 0.81], "volume_per_cation_site_A3": 22.87, "by_element": {"Al": {"coordination": 3.9, "bond_A": 1.885, "bader_charge_e": 2.49}, "Gd": {"coordination": 4.0, "bond_A": 2.228, "bader_charge_e": 1.87}, "N": {"coordination": 3.5, "bond_A": 1.897, "bader_charge_e": -2.39}}, "mean_stress_in_the_plane_GPa": -8.0}, "gap_eV": {"r²SCAN+rVV10": 3.12, "HSE06": 3.87}}}, "changes": {"from": "AlN with Gd on 16.7% of the cation sites, as a (0001) film at 0% biaxial strain", "the barrier to uniform reversal by the layered hexagonal structure, in meV per formula unit": {"r²SCAN+rVV10": 123.1, "r²SCAN": 108.0, "PBEsol": 130.9, "LDA": 137.5, "HSE06": 120.1, "methods_agree_on_the_sign": "yes"}, "the barrier on the lowest free path found, in meV per formula unit": {"r²SCAN+rVV10": 8.7, "r²SCAN": 8.6, "PBEsol": 8.4, "LDA": 8.3, "HSE06": 7.8, "methods_agree_on_the_sign": "yes"}, "the polarisation that reverses by the layered hexagonal structure, in μC/cm²": {"r²SCAN+rVV10": 10.2, "r²SCAN": 9.9, "PBEsol": 10.5, "LDA": 10.9, "methods_agree_on_the_sign": "yes"}}, "r²SCAN+rVV10_structure_at_the_top_by_the_layered_hexagonal_structure": {"cell_A": [[9.489, 0.0, 0.0], [0.0, 10.957, 0.0], [0.0, 0.0, 10.171]], "fractional_positions": {"Al": "0.9923 0.0069 0.9337; 0.1640 0.2374 0.9459; 0.0024 0.1660 0.2313; 0.1791 0.4125 0.1542; 0.9945 0.9926 0.5135; 0.1449 0.2451 0.4901; 0.9864 0.1676 0.7212; 0.1627 0.4018 0.7564; 0.0004 0.4954 0.9307; 0.1589 0.7617 0.9595; 0.0107 0.6817 0.1812; 0.1616 0.9420 0.1631; 0.9935 0.4997 0.5316; 0.1486 0.7424 0.4559; 0.9859 0.6703 0.7604; 0.1617 0.9271 0.7577; 0.3384 0.0119 0.9581; 0.5025 0.2548 0.9650; 0.3275 0.1837 0.2254; 0.5245 0.3945 0.2118; 0.5008 0.2456 0.4726; 0.3254 0.1602 0.7030; 0.3438 0.4959 0.9650; 0.4929 0.7463 0.9346; 0.4973 0.9403 0.2187; 0.5038 0.7476 0.4943; 0.5005 0.9209 0.7158; 0.8343 0.2585 0.9823; 0.6764 0.1621 0.2704; 0.6697 0.9918 0.4782; 0.8364 0.2491 0.4884; 0.6678 0.1561 0.6881; 0.8320 0.4139 0.7166; 0.6778 0.4990 0.9772; 0.8300 0.7457 0.9668; 0.8518 0.9204 0.2558; 0.6671 0.5026 0.4727; 0.8410 0.7434 0.4872; 0.6765 0.6700 0.7253; 0.8298 0.9119 0.7023", "Gd": "0.3194 0.9934 0.4553; 0.5124 0.4116 0.7117; 0.3166 0.6656 0.2046; 0.3034 0.4756 0.4233; 0.3077 0.6709 0.7015; 0.6710 0.9987 0.9837; 0.8877 0.4323 0.2660; 0.6652 0.6766 0.2209", "N": "0.0037 0.0088 0.2218; 0.1557 0.2537 0.1944; 0.9942 0.1540 0.5095; 0.1034 0.3942 0.4587; 0.9914 0.0005 0.7264; 0.1607 0.2383 0.7421; 0.9873 0.1703 0.9441; 0.1703 0.4112 0.9543; 0.0843 0.5382 0.2247; 0.1494 0.7830 0.1457; 0.0003 0.6529 0.4859; 0.1316 0.8972 0.4687; 0.0022 0.4967 0.7390; 0.1312 0.7695 0.7712; 0.9895 0.6579 0.9567; 0.1674 0.9437 0.9543; 0.3293 0.0174 0.2095; 0.5071 0.2356 0.2512; 0.3185 0.1966 0.4626; 0.5184 0.4101 0.4712; 0.3234 0.9963 0.7052; 0.4967 0.2185 0.6855; 0.3400 0.1746 0.9660; 0.5078 0.4165 0.9501; 0.3560 0.4613 0.1881; 0.4850 0.7859 0.2107; 0.3275 0.6824 0.4581; 0.5166 0.9080 0.5074; 0.3075 0.4804 0.7021; 0.5157 0.7511 0.7194; 0.3276 0.6605 0.9529; 0.4758 0.9085 0.9287; 0.6762 0.9975 0.2363; 0.8422 0.2390 0.2714; 0.6692 0.1575 0.4747; 0.8255 0.4212 0.5038; 0.6729 0.9980 0.7262; 0.8222 0.2514 0.6996; 0.6688 0.1919 0.9844; 0.8484 0.4177 0.9798; 0.6776 0.4811 0.1878; 0.8668 0.7574 0.2565; 0.6673 0.6645 0.4698; 0.8324 0.9122 0.4874; 0.6998 0.5165 0.7623; 0.8352 0.7494 0.6982; 0.6619 0.6731 0.9767; 0.8627 0.9001 0.9716"}}, "run_times": ["one route's r²SCAN+rVV10 relaxations and elastic bands in our DFT code, with starts and steps from PET-MAD (96 atoms): 1,721 s on 8 vCPUs (Intel Xeon).", "a search for paths with PET-MAD, and its r²SCAN+rVV10 saddles in our DFT code, 2 runs (96 atoms): 2,954 to 4,868 s each on 16 vCPUs (Intel Xeon).", "r²SCAN+rVV10 single points in our DFT code, with a search for lower electronic states and Bader charges (96 atoms): 571 s on 8 vCPUs (Intel Xeon).", "the phases, bands and saddle relaxed again in r²SCAN, in our DFT code, with steps from PET-MAD (96 atoms): 3,485 s on 8 vCPUs (Intel Xeon).", "r²SCAN single points in our DFT code, with a search for lower electronic states (96 atoms): 407 s on 8 vCPUs (Intel Xeon).", "the phases, bands and saddle relaxed again in PBEsol, in our DFT code, with steps from PET-MAD (96 atoms): 613 s on 8 vCPUs (Intel Xeon).", "PBEsol single points in our DFT code, with a search for lower electronic states (96 atoms): 214 s on 8 vCPUs (Intel Xeon).", "the phases, bands and saddle relaxed again in LDA, in our DFT code, with steps from PET-MAD (96 atoms): 538 s on 8 vCPUs (Intel Xeon).", "LDA single points in our DFT code, with a search for lower electronic states (96 atoms): 209 s on 8 vCPUs (Intel Xeon).", "HSE06 single points in our DFT code, with a search for lower electronic states (96 atoms): 1,591 s on 16 vCPUs (Intel Xeon).", "r²SCAN+rVV10 single points in our DFT code, with a search for lower electronic states and Berry phases (96 atoms): 710 s on 8 vCPUs (Intel Xeon).", "r²SCAN single points in our DFT code, with a search for lower electronic states and Berry phases (96 atoms): 1,142 s on 8 vCPUs (Intel Xeon).", "PBEsol single points in our DFT code, with a search for lower electronic states and Berry phases (96 atoms): 573 s on 8 vCPUs (Intel Xeon).", "LDA single points in our DFT code, with a search for lower electronic states and Berry phases (96 atoms): 247 s on 8 vCPUs (AMD EPYC)."]}